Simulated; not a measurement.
{"series": "dissociative adsorption, as the cover of the other sites changes (reaction: GeH₄(g) → GeH₃* + H*; crystal: Ge; face: (001)-2×1; at the two atoms of one dimer (bare Ge and bare Ge))", "what_changes": "the cover of the other sites", "about": "These values are gathered from the members' own records, and the series may have further members that aren't given here. A pair of members is compared in the methods that have both. The methods disagree on it if two put it in opposite orders, each by more than any stated margin, and it's otherwise too close to tell if one is within that margin. Signs are counted likewise. A percentage is null where the mean size is within the margin. Agreement between methods doesn't show that they're right.", "quantities": [{"quantity": "the barrier from the lowest earlier minimum on the surface to the saddle, in eV", "methods_and_checks": [{"for": ["Cl", "H"], "about": "Plane-wave PAW DFT on slabs in the DFT code, with no zero-point terms. A learned potential proposed the structures, r²SCAN+rVV10 converged them, and any other method is a single point on those. This sort of step missed our check against measurements. Against 3 measured activation energies of hydrides' and HCl's sticking on Si(001) and Ge(001), with zero-point terms added and the lowest of our mechanisms for each, r²SCAN+rVV10 was off by 0.33 eV on average (98% of their mean size), and too low in each. On the same structures the error was 0.26 eV (77%) in HSE06-D3(BJ), 0.21 eV (62%) in rev-vdW-DF2, 0.19 eV (57%) in RPBE. An apparent activation energy of sticking is only a rough measure of the saddle's energy from the gas. RPBE has no dispersion term, so can put a state that dispersion binds, as it does a large adsorbed molecule, far too high. The methods' agreement is therefore also counted without it. A value “on a cluster” is a hybrid's on the slab, corrected to the named method on a cluster that is cut from it, and so isn't independent of that hybrid's."}, {"for": ["none"], "about": "Plane-wave PAW DFT on slabs in the DFT code, with no zero-point terms. A learned potential proposed the structures, r²SCAN+rVV10 converged them, and any other method is a single point on those. This sort of step missed our check against measurements. Against 3 measured activation energies of hydrides' and HCl's sticking on Si(001) and Ge(001), with zero-point terms added and the lowest of our mechanisms for each, r²SCAN+rVV10 was off by 0.33 eV on average (98% of their mean size), and too low in each. On the same structures the error was 0.26 eV (77%) in HSE06-D3(BJ), 0.21 eV (62%) in rev-vdW-DF2, 0.19 eV (57%) in RPBE. An apparent activation energy of sticking is only a rough measure of the saddle's energy from the gas. RPBE has no dispersion term, so can put a state that dispersion binds, as it does a large adsorbed molecule, far too high. The methods' agreement is therefore also counted without it."}], "members": [{"member": "Cl", "note": "Its own record lists a doubt.", "r²SCAN+rVV10": 1.0, "HSE06-D3(BJ)": 1.03, "rev-vdW-DF2": 1.07, "RPBE": 1.08, "ωB97M-V on a cluster": 1.17}, {"member": "H", "r²SCAN+rVV10": 0.59, "HSE06-D3(BJ)": 0.66, "rev-vdW-DF2": 0.66, "RPBE": 0.52, "ωB97M-V on a cluster": 0.84}, {"member": "none", "r²SCAN+rVV10": 0.62, "HSE06-D3(BJ)": 0.72, "rev-vdW-DF2": 0.67, "RPBE": 0.56}], "agreement": {"margin": 0.03, "all methods but RPBE and ωB97M-V on a cluster": {"on_each_member's_sign": {"agree": 3, "disagree": 0}, "on_each_pair's_order": {"agree": 2, "disagree": 0, "too_close_to_tell": 1}}, "all methods": {"on_each_member's_sign": {"agree": 3, "disagree": 0}, "on_each_pair's_order": {"agree": 2, "disagree": 0, "too_close_to_tell": 1}}, "HSE06-D3(BJ) against r²SCAN+rVV10": {"on_each_member's_sign": {"agree": 3, "disagree": 0}, "on_each_pair's_order": {"agree": 2, "disagree": 0, "too_close_to_tell": 1}, "mean_difference": 0.0667, "mean_absolute_difference_as_percent_of_the_mean_size": 9.0, "mean_absolute_difference_in_changes_between_members_as_percent_of_their_mean_size": 17.1}, "rev-vdW-DF2 against r²SCAN+rVV10": {"on_each_member's_sign": {"agree": 3, "disagree": 0}, "on_each_pair's_order": {"agree": 2, "disagree": 0, "too_close_to_tell": 1}, "mean_difference": 0.0633, "mean_absolute_difference_as_percent_of_the_mean_size": 8.6, "mean_absolute_difference_in_changes_between_members_as_percent_of_their_mean_size": 4.9}, "RPBE against r²SCAN+rVV10": {"on_each_member's_sign": {"agree": 3, "disagree": 0}, "on_each_pair's_order": {"agree": 2, "disagree": 0, "too_close_to_tell": 1}, "mean_difference": -0.0167, "mean_absolute_difference_as_percent_of_the_mean_size": 9.5, "mean_absolute_difference_in_changes_between_members_as_percent_of_their_mean_size": 36.6}, "ωB97M-V on a cluster against r²SCAN+rVV10": {"on_each_member's_sign": {"agree": 2, "disagree": 0}, "on_each_pair's_order": {"agree": 1, "disagree": 0}, "mean_difference": 0.21, "mean_absolute_difference_as_percent_of_the_mean_size": 26.4, "mean_absolute_difference_in_changes_between_members_as_percent_of_their_mean_size": 19.5}}}, {"quantity": "the largest rise on the whole way from the reactants to the products, any desorption included, in eV", "methods_and_checks": [{"for": ["Cl", "H"], "about": "Plane-wave PAW DFT on slabs in the DFT code, with no zero-point terms. A learned potential proposed the structures, r²SCAN+rVV10 converged them, and any other method is a single point on those. This sort of step missed our check against measurements. Against 3 measured activation energies of hydrides' and HCl's sticking on Si(001) and Ge(001), with zero-point terms added and the lowest of our mechanisms for each, r²SCAN+rVV10 was off by 0.33 eV on average (98% of their mean size), and too low in each. On the same structures the error was 0.26 eV (77%) in HSE06-D3(BJ), 0.21 eV (62%) in rev-vdW-DF2, 0.19 eV (57%) in RPBE. An apparent activation energy of sticking is only a rough measure of the saddle's energy from the gas. RPBE has no dispersion term, so can put a state that dispersion binds, as it does a large adsorbed molecule, far too high. The methods' agreement is therefore also counted without it. A value “on a cluster” is a hybrid's on the slab, corrected to the named method on a cluster that is cut from it, and so isn't independent of that hybrid's."}, {"for": ["none"], "about": "Plane-wave PAW DFT on slabs in the DFT code, with no zero-point terms. A learned potential proposed the structures, r²SCAN+rVV10 converged them, and any other method is a single point on those. This sort of step missed our check against measurements. Against 3 measured activation energies of hydrides' and HCl's sticking on Si(001) and Ge(001), with zero-point terms added and the lowest of our mechanisms for each, r²SCAN+rVV10 was off by 0.33 eV on average (98% of their mean size), and too low in each. On the same structures the error was 0.26 eV (77%) in HSE06-D3(BJ), 0.21 eV (62%) in rev-vdW-DF2, 0.19 eV (57%) in RPBE. An apparent activation energy of sticking is only a rough measure of the saddle's energy from the gas. RPBE has no dispersion term, so can put a state that dispersion binds, as it does a large adsorbed molecule, far too high. The methods' agreement is therefore also counted without it."}], "members": [{"member": "Cl", "note": "Its own record lists a doubt.", "r²SCAN+rVV10": 1.0, "HSE06-D3(BJ)": 1.03, "rev-vdW-DF2": 1.07, "RPBE": 1.08, "ωB97M-V on a cluster": 1.17}, {"member": "H", "r²SCAN+rVV10": 0.59, "HSE06-D3(BJ)": 0.66, "rev-vdW-DF2": 0.66, "RPBE": 0.7, "ωB97M-V on a cluster": 0.84}, {"member": "none", "r²SCAN+rVV10": 0.62, "HSE06-D3(BJ)": 0.72, "rev-vdW-DF2": 0.67, "RPBE": 0.73}], "agreement": {"margin": 0.03, "all methods but RPBE and ωB97M-V on a cluster": {"on_each_member's_sign": {"agree": 3, "disagree": 0}, "on_each_pair's_order": {"agree": 2, "disagree": 0, "too_close_to_tell": 1}}, "all methods": {"on_each_member's_sign": {"agree": 3, "disagree": 0}, "on_each_pair's_order": {"agree": 2, "disagree": 0, "too_close_to_tell": 1}}, "HSE06-D3(BJ) against r²SCAN+rVV10": {"on_each_member's_sign": {"agree": 3, "disagree": 0}, "on_each_pair's_order": {"agree": 2, "disagree": 0, "too_close_to_tell": 1}, "mean_difference": 0.0667, "mean_absolute_difference_as_percent_of_the_mean_size": 9.0, "mean_absolute_difference_in_changes_between_members_as_percent_of_their_mean_size": 17.1}, "rev-vdW-DF2 against r²SCAN+rVV10": {"on_each_member's_sign": {"agree": 3, "disagree": 0}, "on_each_pair's_order": {"agree": 2, "disagree": 0, "too_close_to_tell": 1}, "mean_difference": 0.0633, "mean_absolute_difference_as_percent_of_the_mean_size": 8.6, "mean_absolute_difference_in_changes_between_members_as_percent_of_their_mean_size": 4.9}, "RPBE against r²SCAN+rVV10": {"on_each_member's_sign": {"agree": 3, "disagree": 0}, "on_each_pair's_order": {"agree": 2, "disagree": 0, "too_close_to_tell": 1}, "mean_difference": 0.1, "mean_absolute_difference_as_percent_of_the_mean_size": 13.6, "mean_absolute_difference_in_changes_between_members_as_percent_of_their_mean_size": 7.3}, "ωB97M-V on a cluster against r²SCAN+rVV10": {"on_each_member's_sign": {"agree": 2, "disagree": 0}, "on_each_pair's_order": {"agree": 1, "disagree": 0}, "mean_difference": 0.21, "mean_absolute_difference_as_percent_of_the_mean_size": 26.4, "mean_absolute_difference_in_changes_between_members_as_percent_of_their_mean_size": 19.5}}}, {"quantity": "the saddle's energy from the gas, in eV", "methods_and_checks": [{"for": ["Cl", "H"], "about": "Plane-wave PAW DFT on slabs in the DFT code, with no zero-point terms. A learned potential proposed the structures, r²SCAN+rVV10 converged them, and any other method is a single point on those. This sort of step missed our check against measurements. Against 3 measured activation energies of hydrides' and HCl's sticking on Si(001) and Ge(001), with zero-point terms added and the lowest of our mechanisms for each, r²SCAN+rVV10 was off by 0.33 eV on average (98% of their mean size), and too low in each. On the same structures the error was 0.26 eV (77%) in HSE06-D3(BJ), 0.21 eV (62%) in rev-vdW-DF2, 0.19 eV (57%) in RPBE. An apparent activation energy of sticking is only a rough measure of the saddle's energy from the gas. RPBE has no dispersion term, so can put a state that dispersion binds, as it does a large adsorbed molecule, far too high. The methods' agreement is therefore also counted without it. A value “on a cluster” is a hybrid's on the slab, corrected to the named method on a cluster that is cut from it, and so isn't independent of that hybrid's."}, {"for": ["none"], "about": "Plane-wave PAW DFT on slabs in the DFT code, with no zero-point terms. A learned potential proposed the structures, r²SCAN+rVV10 converged them, and any other method is a single point on those. This sort of step missed our check against measurements. Against 3 measured activation energies of hydrides' and HCl's sticking on Si(001) and Ge(001), with zero-point terms added and the lowest of our mechanisms for each, r²SCAN+rVV10 was off by 0.33 eV on average (98% of their mean size), and too low in each. On the same structures the error was 0.26 eV (77%) in HSE06-D3(BJ), 0.21 eV (62%) in rev-vdW-DF2, 0.19 eV (57%) in RPBE. An apparent activation energy of sticking is only a rough measure of the saddle's energy from the gas. RPBE has no dispersion term, so can put a state that dispersion binds, as it does a large adsorbed molecule, far too high. The methods' agreement is therefore also counted without it."}], "members": [{"member": "Cl", "note": "Its own record lists a doubt.", "r²SCAN+rVV10": 0.35, "HSE06-D3(BJ)": 0.3, "rev-vdW-DF2": 0.48, "RPBE": 0.95, "ωB97M-V on a cluster": 0.51}, {"member": "H", "r²SCAN+rVV10": 0.22, "HSE06-D3(BJ)": 0.19, "rev-vdW-DF2": 0.35, "RPBE": 0.7, "ωB97M-V on a cluster": 0.4}, {"member": "none", "r²SCAN+rVV10": 0.22, "HSE06-D3(BJ)": 0.22, "rev-vdW-DF2": 0.36, "RPBE": 0.73}], "agreement": {"margin": 0.03, "all methods but RPBE and ωB97M-V on a cluster": {"on_each_member's_sign": {"agree": 3, "disagree": 0}, "on_each_pair's_order": {"agree": 2, "disagree": 0, "too_close_to_tell": 1}}, "all methods": {"on_each_member's_sign": {"agree": 3, "disagree": 0}, "on_each_pair's_order": {"agree": 2, "disagree": 0, "too_close_to_tell": 1}}, "HSE06-D3(BJ) against r²SCAN+rVV10": {"on_each_member's_sign": {"agree": 3, "disagree": 0}, "on_each_pair's_order": {"agree": 2, "disagree": 0, "too_close_to_tell": 1}, "mean_difference": -0.0267, "mean_absolute_difference_as_percent_of_the_mean_size": 10.1, "mean_absolute_difference_in_changes_between_members_as_percent_of_their_mean_size": 38.5}, "rev-vdW-DF2 against r²SCAN+rVV10": {"on_each_member's_sign": {"agree": 3, "disagree": 0}, "on_each_pair's_order": {"agree": 2, "disagree": 0, "too_close_to_tell": 1}, "mean_difference": 0.133, "mean_absolute_difference_as_percent_of_the_mean_size": 50.6, "mean_absolute_difference_in_changes_between_members_as_percent_of_their_mean_size": 7.7}, "RPBE against r²SCAN+rVV10": {"on_each_member's_sign": {"agree": 3, "disagree": 0}, "on_each_pair's_order": {"agree": 2, "disagree": 0, "too_close_to_tell": 1}, "mean_difference": 0.53, "mean_absolute_difference_as_percent_of_the_mean_size": 201.3, "mean_absolute_difference_in_changes_between_members_as_percent_of_their_mean_size": 92.3}, "ωB97M-V on a cluster against r²SCAN+rVV10": {"on_each_member's_sign": {"agree": 2, "disagree": 0}, "on_each_pair's_order": {"agree": 1, "disagree": 0}, "mean_difference": 0.17, "mean_absolute_difference_as_percent_of_the_mean_size": 59.6, "mean_absolute_difference_in_changes_between_members_as_percent_of_their_mean_size": 15.4}}}, {"quantity": "the adsorption energy, in eV", "methods_and_checks": [{"for": ["Cl", "H"], "about": "Plane-wave PAW DFT on slabs in the DFT code, with no zero-point terms. A learned potential proposed the structures, r²SCAN+rVV10 converged them, and any other method is a single point on those. This sort of step missed our check against measurements. Against 3 measured activation energies of hydrides' and HCl's sticking on Si(001) and Ge(001), with zero-point terms added and the lowest of our mechanisms for each, r²SCAN+rVV10 was off by 0.33 eV on average (98% of their mean size), and too low in each. On the same structures the error was 0.26 eV (77%) in HSE06-D3(BJ), 0.21 eV (62%) in rev-vdW-DF2, 0.19 eV (57%) in RPBE. An apparent activation energy of sticking is only a rough measure of the saddle's energy from the gas. RPBE has no dispersion term, so can put a state that dispersion binds, as it does a large adsorbed molecule, far too high. The methods' agreement is therefore also counted without it. A value “on a cluster” is a hybrid's on the slab, corrected to the named method on a cluster that is cut from it, and so isn't independent of that hybrid's."}, {"for": ["none"], "about": "Plane-wave PAW DFT on slabs in the DFT code, with no zero-point terms. A learned potential proposed the structures, r²SCAN+rVV10 converged them, and any other method is a single point on those. This sort of step missed our check against measurements. Against 3 measured activation energies of hydrides' and HCl's sticking on Si(001) and Ge(001), with zero-point terms added and the lowest of our mechanisms for each, r²SCAN+rVV10 was off by 0.33 eV on average (98% of their mean size), and too low in each. On the same structures the error was 0.26 eV (77%) in HSE06-D3(BJ), 0.21 eV (62%) in rev-vdW-DF2, 0.19 eV (57%) in RPBE. An apparent activation energy of sticking is only a rough measure of the saddle's energy from the gas. RPBE has no dispersion term, so can put a state that dispersion binds, as it does a large adsorbed molecule, far too high. The methods' agreement is therefore also counted without it."}], "members": [{"member": "Cl", "note": "Its own record lists a doubt.", "r²SCAN+rVV10": -0.65, "HSE06-D3(BJ)": -0.73, "rev-vdW-DF2": -0.59, "RPBE": -0.13, "ωB97M-V on a cluster": -0.67}, {"member": "H", "r²SCAN+rVV10": -0.36, "HSE06-D3(BJ)": -0.47, "rev-vdW-DF2": -0.31, "RPBE": 0.18, "ωB97M-V on a cluster": -0.44}, {"member": "none", "r²SCAN+rVV10": -0.4, "HSE06-D3(BJ)": -0.5, "rev-vdW-DF2": -0.31, "RPBE": 0.17}], "agreement": {"margin": 0.03, "all methods but RPBE and ωB97M-V on a cluster": {"on_each_member's_sign": {"agree": 3, "disagree": 0}, "on_each_pair's_order": {"agree": 2, "disagree": 0, "too_close_to_tell": 1}}, "all methods": {"on_each_member's_sign": {"agree": 1, "disagree": 2}, "on_each_pair's_order": {"agree": 2, "disagree": 0, "too_close_to_tell": 1}}, "HSE06-D3(BJ) against r²SCAN+rVV10": {"on_each_member's_sign": {"agree": 3, "disagree": 0}, "on_each_pair's_order": {"agree": 2, "disagree": 0, "too_close_to_tell": 1}, "mean_difference": -0.0967, "mean_absolute_difference_as_percent_of_the_mean_size": 20.6, "mean_absolute_difference_in_changes_between_members_as_percent_of_their_mean_size": 10.3}, "rev-vdW-DF2 against r²SCAN+rVV10": {"on_each_member's_sign": {"agree": 3, "disagree": 0}, "on_each_pair's_order": {"agree": 2, "disagree": 0, "too_close_to_tell": 1}, "mean_difference": 0.0667, "mean_absolute_difference_as_percent_of_the_mean_size": 14.2, "mean_absolute_difference_in_changes_between_members_as_percent_of_their_mean_size": 13.8}, "RPBE against r²SCAN+rVV10": {"on_each_member's_sign": {"agree": 1, "disagree": 2}, "on_each_pair's_order": {"agree": 2, "disagree": 0, "too_close_to_tell": 1}, "mean_difference": 0.543, "mean_absolute_difference_as_percent_of_the_mean_size": 115.6, "mean_absolute_difference_in_changes_between_members_as_percent_of_their_mean_size": 17.2}, "ωB97M-V on a cluster against r²SCAN+rVV10": {"on_each_member's_sign": {"agree": 2, "disagree": 0}, "on_each_pair's_order": {"agree": 1, "disagree": 0}, "mean_difference": -0.05, "mean_absolute_difference_as_percent_of_the_mean_size": 9.9, "mean_absolute_difference_in_changes_between_members_as_percent_of_their_mean_size": 20.7}}}, {"quantity": "the reaction energy, in eV", "methods_and_checks": [{"for": ["Cl", "H"], "about": "Plane-wave PAW DFT on slabs in the DFT code, with no zero-point terms. A learned potential proposed the structures, r²SCAN+rVV10 converged them, and any other method is a single point on those. This sort of step missed our check against measurements. Against 3 measured activation energies of hydrides' and HCl's sticking on Si(001) and Ge(001), with zero-point terms added and the lowest of our mechanisms for each, r²SCAN+rVV10 was off by 0.33 eV on average (98% of their mean size), and too low in each. On the same structures the error was 0.26 eV (77%) in HSE06-D3(BJ), 0.21 eV (62%) in rev-vdW-DF2, 0.19 eV (57%) in RPBE. An apparent activation energy of sticking is only a rough measure of the saddle's energy from the gas. RPBE has no dispersion term, so can put a state that dispersion binds, as it does a large adsorbed molecule, far too high. The methods' agreement is therefore also counted without it. A value “on a cluster” is a hybrid's on the slab, corrected to the named method on a cluster that is cut from it, and so isn't independent of that hybrid's."}, {"for": ["none"], "about": "Plane-wave PAW DFT on slabs in the DFT code, with no zero-point terms. A learned potential proposed the structures, r²SCAN+rVV10 converged them, and any other method is a single point on those. This sort of step missed our check against measurements. Against 3 measured activation energies of hydrides' and HCl's sticking on Si(001) and Ge(001), with zero-point terms added and the lowest of our mechanisms for each, r²SCAN+rVV10 was off by 0.33 eV on average (98% of their mean size), and too low in each. On the same structures the error was 0.26 eV (77%) in HSE06-D3(BJ), 0.21 eV (62%) in rev-vdW-DF2, 0.19 eV (57%) in RPBE. An apparent activation energy of sticking is only a rough measure of the saddle's energy from the gas. RPBE has no dispersion term, so can put a state that dispersion binds, as it does a large adsorbed molecule, far too high. The methods' agreement is therefore also counted without it."}], "members": [{"member": "Cl", "note": "Its own record lists a doubt.", "r²SCAN+rVV10": -1.91, "HSE06-D3(BJ)": -1.99, "rev-vdW-DF2": -1.48, "RPBE": -1.0}, {"member": "H", "r²SCAN+rVV10": -1.84, "HSE06-D3(BJ)": -1.93, "rev-vdW-DF2": -1.45, "RPBE": -1.1, "ωB97M-V on a cluster": -1.93}, {"member": "none", "r²SCAN+rVV10": -1.64, "HSE06-D3(BJ)": -1.69, "rev-vdW-DF2": -1.27, "RPBE": -0.94}], "agreement": {"margin": 0.03, "all methods but RPBE and ωB97M-V on a cluster": {"on_each_member's_sign": {"agree": 3, "disagree": 0}, "on_each_pair's_order": {"agree": 2, "disagree": 0, "too_close_to_tell": 1}}, "all methods": {"on_each_member's_sign": {"agree": 3, "disagree": 0}, "on_each_pair's_order": {"agree": 2, "disagree": 1}}, "HSE06-D3(BJ) against r²SCAN+rVV10": {"on_each_member's_sign": {"agree": 3, "disagree": 0}, "on_each_pair's_order": {"agree": 3, "disagree": 0}, "mean_difference": -0.0733, "mean_absolute_difference_as_percent_of_the_mean_size": 4.1, "mean_absolute_difference_in_changes_between_members_as_percent_of_their_mean_size": 14.8}, "rev-vdW-DF2 against r²SCAN+rVV10": {"on_each_member's_sign": {"agree": 3, "disagree": 0}, "on_each_pair's_order": {"agree": 2, "disagree": 0, "too_close_to_tell": 1}, "mean_difference": 0.397, "mean_absolute_difference_as_percent_of_the_mean_size": 22.1, "mean_absolute_difference_in_changes_between_members_as_percent_of_their_mean_size": 22.2}, "RPBE against r²SCAN+rVV10": {"on_each_member's_sign": {"agree": 3, "disagree": 0}, "on_each_pair's_order": {"agree": 2, "disagree": 1}, "mean_difference": 0.783, "mean_absolute_difference_as_percent_of_the_mean_size": 43.6, "mean_absolute_difference_in_changes_between_members_as_percent_of_their_mean_size": 77.8}}}]}